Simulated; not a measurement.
{"material": "HfSeS on HfS₂", "family": "stacked monolayers of transition-metal dichalcogenides", "design": {"first": "HfS2", "second": "HfSeS"}, "what": "The band offsets of one monolayer on another. The barrier for an electron is the second sheet's conduction edge less the first's, and for a hole the first's valence edge less the second's. Where a sheet's two faces are of different elements, the one named last faces the other sheet. A polar sheet's free structure may be given either way up. No sheet's stability was tested. Structures are Cartesian, in Å.", "method": "Each free sheet is relaxed in r²SCAN+rVV10 within its structure type, after a rough relaxation in PBEsol. Its band edges against the vacuum are HSE06's, with r²SCAN's shift by spin–orbit coupling. A slightly strained common cell, relaxed in r²SCAN+rVV10, adds the dipole that joining makes. It stands for a twisted or incommensurate stack, on which the spacing and binding depend. The sheets' mixing of states and screening of each other are left out, as are excitons, and an alloy is one ordered cell. All is in VASP, without spin polarisation.", "check_against_measurements": {"summary": "Five measured barriers for electrons, all between dichalcogenides of Mo, W or Pt, were missed by 0.07 eV on average, and the difference between two that share a sheet by 0.13 eV, against 0.29 for predicting no change. Three are differences of excitons' energies that neglect their binding, so are probably too small (Baranowski 2017, Catanzaro 2023, Zhao 2024), one is converted from a valence offset (Li 2021, with Goryca 2019's gaps), and the only one from tunnelling spectra was missed by 0.26 eV (Zhang 2025). No polar sheet, no sheet of Zr, Hf or Pd, and no gap or binding energy was checked.", "properties": {"barrier for electrons": {"bar": "missed, with only five measured junctions and four independent changes, where it asks for six of each (their error in a change was 0.13 eV, against 0.29 for predicting none)", "least_change_taken_as_resolved": "0.3 eV"}}, "failed": {"barrier for holes": "an error in a change of 1.12 eV, against a bar of 0.35 and 1.07 for predicting no change, mostly through three doubtful measurements among nine"}}, "caution": "Some of these results are doubtful; see the notes after them.", "first": {"name": "HfS2", "formula": "HfS2", "structure_type": "octahedra, like CdI₂", "edges_against_the_facing_vacuum_eV": {"r2SCAN": {"valence": -6.692, "conduction": -5.065}, "HSE06": {"valence": -6.999, "conduction": -4.911}, "HSE06_with_spin_orbit_shift": {"valence": -6.925, "conduction": -4.918}}, "edges_in_this_cell's_zone": ["Γ", "M"], "gap_eV": 2.007, "least_direct_gap_eV": 2.883, "vacuum_rise_from_far_to_facing_side_eV": 0.0, "before_relaxing": {"symbols": ["S", "Hf", "S"], "cell": [[3.6465, 0.0, 0.0], [-1.82325, 3.157962, 0.0], [0.0, 0.0, 16.877623]], "positions": [[-0.0, 2.105308, 7.0], [0.0, 0.0, 8.438812], [1.82325, 1.052654, 9.877623]]}, "relaxed": {"symbols": ["S", "Hf", "S"], "cell": [[3.628752, 0.0, 0.0], [-1.814376, 3.142591, 0.0], [0.0, 0.0, 16.875097]], "positions": [[-0.0, 2.095061, 7.0], [-0.0, 0.0, 8.437548], [1.814376, 1.04753, 9.875097]]}}, "second": {"name": "HfSeS", "formula": "HfSeS", "structure_type": "octahedra, like CdI₂", "edges_against_the_facing_vacuum_eV": {"r2SCAN": {"valence": -6.076, "conduction": -4.917}, "HSE06": {"valence": -6.325, "conduction": -4.769}, "HSE06_with_spin_orbit_shift": {"valence": -6.178, "conduction": -4.767}}, "edges_in_this_cell's_zone": ["Γ", "M"], "gap_eV": 1.411, "least_direct_gap_eV": 2.289, "vacuum_rise_from_far_to_facing_side_eV": -0.069, "before_relaxing": {"symbols": ["S", "Hf", "Se"], "cell": [[3.6465, 0.0, 0.0], [-1.82325, 3.157962, 0.0], [0.0, 0.0, 17.129279]], "positions": [[-0.0, 2.105308, 7.0], [0.0, 0.0, 8.438812], [1.82325, 1.052654, 10.129279]]}, "relaxed": {"symbols": ["S", "Hf", "Se"], "cell": [[3.689182, 0.0, 0.0], [-1.844591, 3.194925, 0.0], [0.0, 0.0, 16.992775]], "positions": [[-0.0, 2.12995, 7.0], [-0.0, 0.0, 8.385896], [1.844591, 1.064975, 9.992775]]}}, "alignment": "type II, with electrons in HfS₂ and holes in HfSeS, 1.27 eV apart", "barriers_from_first_into_second_eV": {"electron": 0.145, "hole": -0.74}, "stack": {"principal_strains": [[0.0084, 0.0084], [-0.0082, -0.0082]], "spacing_A": 3.323, "rigid_binding_meV_per_A2": 13.67, "rise_of_second_sheet_by_the_dipole_eV": -0.006, "before_relaxing": {"symbols": ["S", "Hf", "S", "S", "Hf", "S", "S", "Hf", "S", "S", "Hf", "S", "S", "Hf", "S", "S", "Hf", "S", "S", "Hf", "S", "S", "Hf", "Se", "S", "Hf", "Se", "S", "Hf", "Se", "S", "Hf", "Se", "S", "Hf", "Se", "S", "Hf", "Se", "S", "Hf", "Se"], "cell": [[9.681046, 0.0, 0.0], [-4.840523, 8.384032, 0.0], [0.0, 0.0, 23.269872]], "positions": [[4.149019, 0.798479, 7.0], [6.22353, 1.197719, 8.437548], [4.840523, 2.794677, 9.875097], [3.457516, 4.391636, 7.0], [5.532026, 4.790875, 8.437548], [4.14902, 6.387834, 9.875097], [0.691503, 1.996198, 7.0], [2.766013, 2.395438, 8.437548], [1.383007, 3.992396, 9.875097], [2.766013, 7.984792, 7.0], [0.0, 0.0, 8.437548], [8.29804, 1.596959, 9.875097], [-0.0, 5.589355, 7.0], [2.07451, 5.988594, 8.437548], [0.691504, 7.585553, 9.875097], [6.915033, 3.193917, 7.0], [-0.691503, 3.593157, 8.437548], [-2.07451, 5.190115, 9.875097], [-3.457517, 6.787074, 7.0], [-1.383007, 7.186313, 8.437548], [2.07451, 0.39924, 9.875097], [2.38451, 5.360115, 13.277097], [1.693007, 7.356313, 14.662993], [0.31, 5.759355, 16.269872], [5.150523, 2.964677, 13.277097], [4.45902, 4.960875, 14.662993], [3.076013, 3.363917, 16.269872], [7.916536, 0.56924, 13.277097], [7.225033, 2.565438, 14.662993], [5.842026, 0.968479, 16.269872], [-1.073007, 4.162396, 13.277097], [-1.76451, 6.158594, 14.662993], [6.53353, 4.561636, 16.269872], [1.693007, 1.766958, 13.277097], [1.001503, 3.763157, 14.662993], [-0.381503, 2.166198, 16.269872], [-0.381503, 7.755553, 13.277097], [3.767516, 1.367719, 14.662993], [-2.456013, 8.154792, 16.269872], [5.842026, 6.557834, 13.277097], [0.31, 0.17, 14.662993], [3.767517, 6.957074, 16.269872]]}, "relaxed": {"symbols": ["S", "Hf", "S", "S", "Hf", "S", "S", "Hf", "S", "S", "Hf", "S", "S", "Hf", "S", "S", "Hf", "S", "S", "Hf", "S", "S", "Hf", "Se", "S", "Hf", "Se", "S", "Hf", "Se", "S", "Hf", "Se", "S", "Hf", "Se", "S", "Hf", "Se", "S", "Hf", "Se"], "cell": [[9.681046, 0.0, 0.0], [-4.840523, 8.384032, 0.0], [0.0, 0.0, 23.189403]], "positions": [[4.149078, 0.797317, 7.002557], [6.224097, 1.19735, 8.424757], [4.838492, 2.793483, 9.838513], [3.456433, 4.392081, 7.002593], [5.531973, 4.791806, 8.425018], [4.147439, 6.38945, 9.853537], [0.692513, 1.995419, 7.000609], [2.765245, 2.394991, 8.424821], [1.382848, 3.990306, 9.852258], [2.766823, 7.985653, 7.00058], [0.00015, -0.000325, 8.425775], [8.300534, 1.600116, 9.848045], [-9.9e-05, 5.589076, 7.0], [2.074817, 5.988828, 8.424953], [0.695381, 7.586405, 9.847282], [6.915411, 3.194794, 7.002629], [-0.691095, 3.593009, 8.424801], [-2.077832, 5.191507, 9.851092], [-3.458687, 6.786848, 7.00038], [-1.383734, 7.186163, 8.425061], [2.074902, 0.395191, 9.85209], [2.386035, 5.360677, 13.168919], [1.693504, 7.355842, 14.570262], [0.310663, 5.75956, 16.189278], [5.15328, 2.966178, 13.179699], [4.45892, 4.961703, 14.570038], [3.075565, 3.364078, 16.188061], [7.91506, 0.565309, 13.171269], [7.225747, 2.565202, 14.570535], [5.841844, 0.968214, 16.188415], [-1.070498, 4.160599, 13.171455], [-1.765138, 6.158911, 14.570277], [6.533626, 4.561903, 16.188834], [1.691515, 1.768949, 13.169558], [1.001383, 3.762942, 14.570301], [-0.381807, 2.166176, 16.189403], [-0.385783, 7.756911, 13.17484], [3.766685, 1.367753, 14.570438], [-2.456462, 8.155237, 16.189232], [5.843674, 6.559057, 13.166699], [0.31035, 0.169693, 14.569484], [3.76761, 6.95628, 16.189154]]}}, "notes_on_the_results": {"warnings": ["One barrier is too near zero for this method to settle the type of alignment."]}, "run_times": ["r²SCAN+rVV10 relaxation of a free sheet in VASP, on 9×9 k-points, 2 runs (3 atoms): 265 to 1,118 s each on 16 vCPUs (AMD EPYC, Intel Xeon).", "r²SCAN and HSE06 bands of a free sheet in VASP, on 18×18 k-points (3 atoms): 206 s on 16 vCPUs (Intel Xeon).", "r²SCAN bands of a free sheet with spin–orbit coupling in VASP, on 36×36 k-points (3 atoms): 525 s on 16 vCPUs (AMD EPYC).", "r²SCAN and HSE06 bands of a free sheet in VASP, on 12×12 k-points (3 atoms): 145 s on 16 vCPUs (Intel Xeon).", "r²SCAN bands of a free sheet with spin–orbit coupling in VASP, on 24×24 k-points (3 atoms): 318 s on 16 vCPUs (Intel Xeon).", "r²SCAN+rVV10 search for the stack's spacing in VASP, on 3×3 k-points (42 atoms): 1,462 s on 16 vCPUs (Intel Xeon).", "r²SCAN+rVV10 relaxation of the stack in VASP, on 3×3 k-points (42 atoms): 1,384 s on 16 vCPUs (Intel Xeon).", "r²SCAN+rVV10 energy and dipole of the stack in VASP, on 3×3 k-points (42 atoms): 950 s on 16 vCPUs (Intel Xeon).", "r²SCAN+rVV10 energy and dipole of the stack's lower sheet in VASP, on 3×3 k-points (21 atoms): 564 s on 16 vCPUs (AMD EPYC).", "r²SCAN+rVV10 energy and dipole of the stack's upper sheet in VASP, on 3×3 k-points (21 atoms): 619 s on 16 vCPUs (AMD EPYC)."]}